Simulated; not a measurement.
{"formula": "ZrSiO4", "space_group": "I4_1/amd", "property": "Seebeck coefficient against doping and temperature", "of": {"carriers": "electrons"}, "method": {"name": "Boltzmann equation at a constant relaxation time, on r²SCAN's bands with spin–orbit coupling", "program": "The DFT code and BoltzTraP2 26.3.1", "known_error": "In our only tests with gaps over 1 eV in r²SCAN, on three oxides and TiCoSb, whose gaps reach 2.2 eV, it fell short of all 14 measured coefficients, typically by a third."}, "notes": ["BoltzTraP2 interpolated the bands from 167 k-points that symmetry leaves distinct, and misses further points near the edges by about 1 meV.", "Each mass is that of one parabolic band with as many electrons and the same conductivity or Seebeck coefficient.", "The values without an axis are for grains of all orientations side by side.", "While one sign of carrier conducts, the coefficient depends on how the relaxation time changes with energy, and not on its length. The second set of values has scattering in proportion to the density of states, which in doped crystals missed measurements by more, nearly always falling short, and sometimes had the wrong sign.", "Doping only moves the Fermi level in the static crystal's bands, which is crude at 10²¹ per cm³. Phonon drag and polarons are left out, and whether the crystal can be so doped or so heated isn't calculated.", "The remaining notes are on the crystal's structure and ground state.", "The gap in r²SCAN is typically 20 to 30% too narrow, by our tests."], "caution": "Some of these results are doubtful; see the notes after them.", "structure": {"origin_choice": 2, "cell": {"a": 6.624, "c": 5.988}, "sites": [["Zr", "4a", 0, 0.75, 0.125], ["Si", "4b", 0, 0.25, 0.375], ["O", "16h", 0, 0.066, 0.1959]], "relaxed_in": "r²SCAN", "starting_structure": "a measured one from the Crystallography Open Database"}, "values": {"net_doping_per_cm3": [1e+18, 1e+19, 1e+20, 1e+21], "seebeck_coefficient_microvolt_per_K": {"300 K": [-783, -584, -386, -191], "600 K": [-840, -642, -443, -245], "900 K": [-866, -668, -470, -270]}, "seebeck_coefficient_with_scattering_by_density_of_states_microvolt_per_K": {"300 K": [-751, -553, -355, -160], "600 K": [-819, -620, -422, -226], "900 K": [-861, -663, -465, -268]}, "seebeck_coefficient_by_axis_microvolt_per_K": {"a": {"300 K": [-786, -588, -390, -195], "600 K": [-842, -643, -445, -246], "900 K": [-867, -668, -470, -270]}, "c": {"300 K": [-748, -550, -352, -155], "600 K": [-822, -624, -426, -231], "900 K": [-864, -666, -468, -272]}}, "conductivity_over_relaxation_time_1e18_per_ohm_m_s": {"300 K": [0.0083, 0.083, 0.83, 8.5], "600 K": [0.0078, 0.078, 0.78, 7.6], "900 K": [0.0068, 0.068, 0.68, 6.7]}, "conductivity_over_relaxation_time_by_axis_1e18_per_ohm_m_s": {"a": {"300 K": [0.011, 0.11, 1.1, 12], "600 K": [0.011, 0.11, 1.1, 11], "900 K": [0.0094, 0.094, 0.94, 9.2]}, "c": {"300 K": [0.0026, 0.026, 0.25, 2.3], "600 K": [0.0019, 0.019, 0.19, 1.8], "900 K": [0.0016, 0.016, 0.16, 1.5]}}, "fermi_level_above_the_conduction_band_bottom_eV": {"300 K": [-0.18, -0.12, -0.06, 0.02], "600 K": [-0.4, -0.28, -0.16, -0.03], "900 K": [-0.64, -0.46, -0.28, -0.09]}, "conductivity_mass_in_electron_masses": {"300 K": [3.4, 3.4, 3.4, 3.3], "600 K": [3.6, 3.6, 3.6, 3.7], "900 K": [4.1, 4.1, 4.1, 4.2]}, "seebeck_mass_in_electron_masses": {"300 K": [9.4, 9.4, 9.3, 8.9], "600 K": [7.3, 7.3, 7.3, 7.0], "900 K": [6.0, 6.0, 6.0, 5.8]}, "highest_power_factor_over_relaxation_time_1e10_W_per_m_K2_s": {"300 K": 31, "600 K": 46, "900 K": 49}, "doping_at_that_power_factor_per_cm3": {"300 K": 1e+21, "600 K": 1e+21, "900 K": 1e+21}, "seebeck_coefficient_at_that_power_factor_microvolt_per_K": {"300 K": -191, "600 K": -245, "900 K": -270}, "gap_of_these_bands_eV": 5.24}, "ground_state": {"method": "r²SCAN", "program": "dft", "energy_above_hull_meV_per_atom": 0, "magnetic_order": "none"}, "notes_on_the_results": {"notes": ["The bands have a gap of 5.24 eV, against a gap of 5.24 eV without spin–orbit coupling.", "Within 0.3 eV of their bottom, the conduction bands have minima at a point near k = (0.43, 0.42, 0.46) (2 valleys). Here k is in the reciprocal axes of the conventional cell. Valleys with a barrier of under 15 meV between them count as one.", "The highest power factor is sought among the dopings of 10¹⁷ to 10²¹ per cm³ that give the coefficient the carriers' own sign, and leave the Fermi level within 0.5 eV of the gap. At 300, 600 and 900 K it is still rising at one of those limits."]}, "run_times": {"this_property": ["r²SCAN+SOC single point with band energies, 2 runs (12 atoms, 4×4×4 k-mesh): 19 s (bands at 40 k-points) and 48 s (bands at 157 k-points) on 16 vCPUs (AMD EPYC).", "r²SCAN+SOC single point with band energies (12 atoms, 4×4×4 k-mesh, bands at 10 k-points): 30 s on 4 vCPUs (AMD EPYC).", "BoltzTraP2, band interpolation and Boltzmann transport (12 atoms, 14 bands, 167 irreducible k-points): 13 s on 4 vCPUs (AMD EPYC).", "BoltzTraP2, band interpolation and search for valleys (12 atoms, 14 bands, 167 irreducible k-points): 4 s on 4 vCPUs (AMD EPYC).", "Together these used 21 vCPU-minutes."]}}